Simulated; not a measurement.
{"formula": "Mo3S7Cl4", "space_group": "P2_1/c", "property": "relaxed structure and formation energy", "method": {"name": "r²SCAN+rVV10", "program": "dft", "known_error": "On crystals of molecules or chains in our tests, it missed measured formation enthalpies by 0.07 eV per atom and volumes by 3% on average. Its competing phases and elements may have used any of our builds. Put on one zero, their energies agreed within 0.13 meV per atom in nine of ten, but about one magnetic run in fifty ended in another state."}, "notes": ["The hull is built from a list of measured and predicted phases of these elements, in the same method. Most of those were relaxed by a learned potential and then loosely by DFT, which in a few left the potential's cell as it was.", "In our tests the cohesive energies of 22 transition metals missed by 0.4 eV per atom on average, and a compound carries its elements' errors in proportion.", "A label such as Mo1 counts that element's sites, in the structure's order.", "The formation energy is relative to bcc Mo, orthorhombic S₈ and Cl₂ molecules.", "Our list of phases has no other structure of this formula, so none was compared.", "The gap in r²SCAN+rVV10 is typically 20 to 30% too narrow, by our tests."], "values": {"formation_energy_eV_per_atom": -0.866, "energy_above_hull_meV_per_atom": 0, "cohesive_energy_eV_per_atom": 4.07, "band_gap_eV": 1.93, "gap_is_direct": true, "least_direct_gap_eV": 1.93, "density_g_per_cm3": 3.29, "volume_Å3_per_atom": 23.6, "magnetic_order": "none", "dimensions_of_bonding": 1, "is_polar": false, "nearest_neighbours_Å": {"S–S": 2.02, "Mo–S": 2.34, "Mo–Cl": 2.45}, "neighbours": {"Mo1, Mo2 and Mo3": "5 S at 2.34 to 2.50 Å, 2 Cl at 2.45 to 2.57 Å and 2 Mo at 2.70 to 2.72 Å", "S1, S3, S4, S5, S6 and S7": "1 S at 2.02 to 2.03 Å and 2 Mo at 2.38 to 2.50 Å", "S2": "3 Mo (1 at 2.34, 1 at 2.35 and 1 at 2.37 Å)", "Cl1 and Cl2": "2 Mo at 2.48 to 2.57 Å (101° apart)", "Cl3 and Cl4": "1 Mo at 2.45 to 2.49 Å"}, "lowest_mixture_of_other_formulas": [{"formula": "MoS2Cl3", "space_group": "P2_1/c", "share_of_atoms": 0.571, "formation_energy_eV_per_atom": -0.892, "structure_is_from": "the Materials Project"}, {"formula": "MoS2", "space_group": "P6_3/mmc", "share_of_atoms": 0.357, "formation_energy_eV_per_atom": -0.991, "structure_is_from": "the Materials Project"}, {"formula": "S", "share_of_atoms": 0.071}], "energy_above_that_mixture_meV_per_atom": -2}, "measured": ["Measured at an unlisted temperature: a = 9.336 Å, b = 12.185 Å, c = 13.956 Å and β = 122.90° (Revue de Chimie Minerale 11, 607, 1974; COD 1542052). The relaxed volume is 0.8% smaller. In the measured cell, the relaxed fractional coordinates put every atom within 0.06 Å of its measured place.", "Measured: volume 23.80 Å³/atom (diffraction)."], "structure": {"cell": {"a": 9.395, "b": 12.113, "c": 13.901, "beta": 123.32}, "sites": [["Mo", "4e", 0.0981, 0.1626, 0.2755], ["Mo", "4e", 0.1413, 0.1163, 0.7818], ["Mo", "4e", 0.3799, 0.2472, 0.2927], ["S", "4e", 0.0914, 0.2158, 0.9083], ["S", "4e", 0.096, 0.2321, 0.6331], ["S", "4e", 0.1226, 0.7047, 0.7528], ["S", "4e", 0.3193, 0.0456, 0.2783], ["S", "4e", 0.3848, 0.1212, 0.4273], ["S", "4e", 0.3997, 0.047, 0.7925], ["S", "4e", 0.436, 0.1193, 0.9356], ["Cl", "4e", 0.0301, 0.0164, 0.3766], ["Cl", "4e", 0.1256, 0.5513, 0.3888], ["Cl", "4e", 0.3121, 0.7154, 0.0931], ["Cl", "4e", 0.4343, 0.2383, 0.1367]], "relaxed_in": "r²SCAN+rVV10", "before_relaxation": {"source": "a measured one from the Crystallography Open Database", "space_group": "P2_1/c", "cell": {"a": 9.336, "b": 12.185, "c": 13.956, "beta": 122.9}, "sites": [["Mo", "4e", 0.0985, 0.1596, 0.2765], ["Mo", "4e", 0.1415, 0.118, 0.7827], ["Mo", "4e", 0.3843, 0.2449, 0.2945], ["S", "4e", 0.0894, 0.2183, 0.9076], ["S", "4e", 0.1006, 0.2351, 0.6359], ["S", "4e", 0.1234, 0.7087, 0.7526], ["S", "4e", 0.3225, 0.0434, 0.281], ["S", "4e", 0.3866, 0.1211, 0.4295], ["S", "4e", 0.4015, 0.0505, 0.7933], ["S", "4e", 0.4351, 0.121, 0.9345], ["Cl", "4e", 0.0289, 0.0137, 0.3761], ["Cl", "4e", 0.1222, 0.5494, 0.3864], ["Cl", "4e", 0.3091, 0.7141, 0.09], ["Cl", "4e", 0.44, 0.2369, 0.1406]]}}, "notes_on_the_results": {"notes": ["DFT reaches this structure both by itself and after a learned potential has taken the relaxation's first steps. No distortion of lower symmetry was looked for, except any that an order of spins or orbitals brings, so the crystal may be unstable against one.", "Through their 5 S and 2 Cl, Mo1 and Mo2 each share faces with 2 Mo, and an edge with 1 Mo. Through its 5 S and 2 Cl, Mo3 shares faces with 2 Mo.", "The strongest bonds, judged by their lengths, form chains, and the shortest contact between those is S–Cl at 3.05 Å.", "The relaxed crystal is itself among the listed phases, one from the Materials Project, and the Materials Project or the COD lists a sample in its space group.", "No moments survive from a start with parallel spins.", "The band gap is direct, at Γ."]}, "run_times": {"relaxation_and_ground_state": ["The learned potential PET-MAD, first guess at the structure, which DFT may not use (56 atoms): 15 s on 4 vCPUs (Intel Xeon).", "r²SCAN+rVV10 single point (56 atoms, 8 k-points, spin-polarised): 4 s on one H100 GPU.", "r²SCAN+rVV10 single point (56 atoms, 8 k-points, spin-polarised): 20 s on 16 vCPUs (AMD EPYC).", "r²SCAN+rVV10 relaxation, 2 runs (56 atoms): 81 s (6 k-points, 6 steps) and 4.1 min (8 k-points, 9 steps) on 4 vCPUs (Intel Xeon).", "r²SCAN+rVV10 relaxation (56 atoms, 6 k-points, 4 steps): 12 s on 16 vCPUs (AMD EPYC).", "r²SCAN+rVV10 relaxation (56 atoms, 36 k-points, 2 steps): 4 s on one H100 GPU.", "r²SCAN+rVV10 single point with band energies, 2 runs (56 atoms, 8 k-points, bands at 29 k-points): 26 to 27 s each on 16 vCPUs (AMD EPYC).", "Together these used 46 vCPU-minutes and 7 s of an H100."]}}